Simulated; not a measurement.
{"reaction": "AlEt3 + H2O → AlEt2(OH) + C2H6", "what": "Exchange of Et in triethylaluminium with H2O, in the gas", "ligands": {"Et": "ethyl", "OH": "hydroxo"}, "about": "Each species is calculated as one uncharged molecule in vacuum, in its lowest form found, whatever its form in a real solid, liquid or vapour. Molecules are chosen to fill series, and some have never been made.", "series": ["Exchange of Et in MEt3 with H2O, in the gas", "Exchange of X in AlX3 with H2O, in the gas", "Exchange of Et in AlEt3 with a co-reactant, in the gas"], "method": {"program": "The DFT code, in Gaussian basis sets, with all electrons and scalar relativity (X2C).", "structures": "Shapes, conformers and spins were searched with the learned potential OrbMol-v2. The lowest few of each spin were then relaxed in PBE0-D3(BJ), which also gave the harmonic vibrations. That used x2c-TZVPPall on C and H, and the energies' basis on other atoms.", "energies": "Single points on those structures, each with a search for lower electronic states, in x2c-TZVPPall (quadruple zeta from K on) with added diffuse functions, and with no counterpoise correction. Open shells are unrestricted, and so is a singlet where that lowers it. Each species has the spin that is lowest in ωB97M-V, which is the main method. ωB97M(2) is a double hybrid.", "CCSD(T)": "On restricted Hartree–Fock orbitals, in x2c-TZVPPall, plus MP2's change on going to x2c-QZVPPall with added diffuse functions. Hf to Hg instead have cc-pwCVTZ-PP and cc-pwCVQZ-PP, with core potentials. The valence is correlated, with any shells just under it, and the rest is frozen. It isn't extrapolated to a complete basis.", "thermal_terms": "An ideal gas at 1 bar, of rigid rotors with PBE0-D3(BJ)'s unscaled harmonic vibrations. The entropy of modes under about 100 cm⁻¹ is damped by Grimme's formula. Only one conformer counts, so entropies and free energies of floppy molecules are rough. All the methods share these terms, and the spin–orbit shift.", "charges_and_bond_orders": "Intrinsic charges and spin populations come from the DFT code's own form of intrinsic atomic orbitals, and bond orders are Wiberg–Mayer indices in similar orbitals.", "spin_orbit_coupling": "Only degenerate radicals' first-order lowering is counted, from their PBE0 orbitals, or for a free atom from the DFT code's built-in PBE atom."}, "check_against_measurements": "This reaction counts as unchecked, as the check had too few cases like it. On 30 measured exchange enthalpies (nearly all the mean, per ligand, of replacing all of a centre's halides, methyls or hydrides with HF or water), ωB97M-V is off by a mean of 5 kJ/mol (11%), and passes the marks that were set beforehand.", "check_of_the_search": "Of 139 random reactions that were searched again, with 2.5 times the effort and other random starts, 0 of 263 species and 2 of 32 saddles came out over 4 kJ/mol lower. The largest fall in a barrier was 41 kJ/mol (13%). The reaction enthalpies moved by a mean of 0.1 kJ/mol (0.04%). That leaves out 1 whose repeat hadn't ended.", "products_less_reactants": {"enthalpy_at_298_K_kJ_per_mol": {"ωB97M-V": -151.6, "PBE0-D3(BJ)": -145.5, "r²SCAN-D4": -156.5, "ωB97M(2)": -153.3, "CCSD(T)": -154.2}, "agreement": "The 5 values agree on its sign. They span 11 kJ/mol, or 7% of ωB97M-V's.", "its_parts_kJ_per_mol": {"ωB97M-V electronic energy": -155.3, "spin–orbit shift": 0.0, "PBE0-D3(BJ) zero-point energy": 7.8, "heating to 298 K": -4.0}, "PBE0-D3(BJ)_entropy_at_298_K_J_per_mol_K": 4, "ωB97M-V_Gibbs_energy_at_1_bar_kJ_per_mol": {"298 K": -153, "500 K": -155, "700 K": -157}, "D3(BJ)_dispersion's_part_of_PBE0's_value_kJ_per_mol": 5.4}, "barrier": {"path": "One step, in the reactant's spin, in which one molecule of the co-reactant binds to the centre, and passes a hydrogen to the leaving ligand's donor atom. No other mechanism was searched, and one may be faster. Any complex of the two reactants isn't calculated here. Where a Lewis acid meets a base such as NH3 or H2O, the barrier from their complex can be higher by 100 kJ/mol or more.", "search": "It's the lowest found in 32 tries with the learned potential OrbMol-v2, refined in PBE0-D3(BJ). Only the potential's own saddle, which lies close by, was followed downhill to both sides.", "check_against_measurements": "This kind of step is unchecked, as the check had no such case. A check on 9 measured activation energies (of β-hydride elimination from alkyls of B, Al and Ga, and of the decay of SiH4, Si2H6 and GeH4) missed its marks, as only 5 gave a saddle in PBE0. With ωB97M-V added for such saddles, 9 of the same cases give one, and ωB97M-V is off by a mean of 10 kJ/mol (6.3%), and most on Si2H6, whose saddle lies under its products. Its changes between like molecules are 83% off, and too few are clear for a verdict.", "notes": ["The saddle lies below the separate reactants, which first bind to each other."], "from_the_separate_reactants_to_the_saddle_without_tunnelling": {"enthalpy_at_298_K_kJ_per_mol": {"ωB97M-V": -16.0, "PBE0-D3(BJ)": -24.5, "r²SCAN-D4": -34.8, "ωB97M(2)": -11.7, "CCSD(T)": -12.8}, "agreement": "The 5 values agree on its sign. They span 23 kJ/mol, or 145% of ωB97M-V's.", "its_parts_kJ_per_mol": {"ωB97M-V electronic energy": -11.4, "spin–orbit shift": 0.0, "PBE0-D3(BJ) zero-point energy": 2.2, "heating to 298 K": -6.8}, "PBE0-D3(BJ)_entropy_at_298_K_J_per_mol_K": -156, "ωB97M-V_Gibbs_energy_at_1_bar_kJ_per_mol": {"298 K": 31, "500 K": 62, "700 K": 92}, "D3(BJ)_dispersion's_part_of_PBE0's_value_kJ_per_mol": -10.9}, "saddle_in_PBE0-D3(BJ)": {"imaginary_wavenumber_cm⁻¹": 1151, "breaking": [{"bond": "O–H", "length_Å": 1.168, "order": 0.46}, {"bond": "Al–C", "length_Å": 2.137, "order": 0.42}], "forming": [{"bond": "C–H", "length_Å": 1.511, "order": 0.31}, {"bond": "Al–O", "length_Å": 1.908, "order": 0.41}], "moving_hydrogen's_intrinsic_charge_e": 0.34, "centre's_intrinsic_charge_e": 1.17, "atoms_Å": "Al 0.000 0.000 0.000; C 2.225 -1.896 0.471; C 1.738 -0.796 -0.473; H 2.324 -1.536 1.500; H 1.533 -2.744 0.493; H 3.200 -2.300 0.184; H 1.678 -1.189 -1.495; H 2.489 0.002 -0.524; C 1.454 1.261 2.536; C 0.216 1.344 1.648; H 1.715 2.222 2.986; H 2.326 0.918 1.975; H 1.309 0.554 3.358; H 0.385 2.096 0.859; H -0.632 1.769 2.196; C -2.555 1.308 -0.700; C -1.301 0.671 -1.301; H -2.308 2.179 -0.086; H -3.262 1.645 -1.462; H -3.088 0.607 -0.052; H -0.802 1.385 -1.968; H -1.587 -0.165 -1.953; O -0.857 -1.034 1.355; H -0.433 -0.017 1.744; H -0.370 -1.776 1.721"}}, "rates": {"method": "Transition-state theory for this one path, with no tunnelling or recrossing, for a free precursor molecule in 100 Pa of the co-reactant. It's capped where the step or its reverse would outrun the collisions of hard spheres 5 Å across. Where the two bind by over about 90 kJ/mol, most of the precursor can be held as their complex, and reacts more slowly than this. It's the forward rate alone, in the high-pressure limit, so a small molecule at a reactor's pressure can be far slower, and a surface far faster. The rates aren't checked against measurements, and an error of 10 kJ/mol changes one 8-fold at 300 °C. The methods share their entropies, whose error can be tenfold too, and isn't in the spread.", "200 °C": {"log10_of_the_rate_per_s": {"ωB97M-V": 3.6, "PBE0-D3(BJ)": 4.6, "r²SCAN-D4": 5.7, "ωB97M(2)": 3.2, "CCSD(T)": 3.3}, "spread_across_methods_in_powers_of_ten": 2.6, "in_ωB97M-V": {"set_by": "the saddle", "ΔH_kJ_per_mol": -16, "log10_of_the_prefactor_of_exp(−ΔH/RT)_per_s": 1.8}}, "300 °C": {"log10_of_the_rate_per_s": {"ωB97M-V": 3.4, "PBE0-D3(BJ)": 4.2, "r²SCAN-D4": 5.1, "ωB97M(2)": 3.0, "CCSD(T)": 3.1}, "spread_across_methods_in_powers_of_ten": 2.1, "in_ωB97M-V": {"set_by": "the saddle", "ΔH_kJ_per_mol": -16, "log10_of_the_prefactor_of_exp(−ΔH/RT)_per_s": 2.0}}, "400 °C": {"log10_of_the_rate_per_s": {"ωB97M-V": 3.3, "PBE0-D3(BJ)": 4.0, "r²SCAN-D4": 4.8, "ωB97M(2)": 3.0, "CCSD(T)": 3.1}, "spread_across_methods_in_powers_of_ten": 1.8, "in_ωB97M-V": {"set_by": "the saddle", "ΔH_kJ_per_mol": -15, "log10_of_the_prefactor_of_exp(−ΔH/RT)_per_s": 2.1}}}, "species": [{"species": "AlEt3", "name": "triethylaluminium", "formula": "C6H15Al", "spin": "singlet", "starts_relaxed": {"by the learned potential": 32, "by DFT, until clearly higher": 3}, "in_PBE0-D3(BJ)": {"bonds_to_the_centre": [{"ligand": "Et", "count": 3, "distances_Å": {"Al–C": 1.967}, "bond_order": 0.82, "relaxed_force_constant_N_per_m": 216, "ligand's_intrinsic_charge_e": -0.37}], "angles_degrees": {"C–Al–C": [120]}, "centre's_charge_e": {"intrinsic": 1.12, "Bader": 2.27}, "dipole_moment_D": 0.02, "highest_filled_level_eV": -6.91, "orbital_gap_eV": 6.44, "zero_point_energy_kJ_per_mol": 506.6, "entropy_at_298_K_J_per_mol_K": 437, "strongest_harmonic_infrared_bands_[cm⁻¹,km/mol]": [[652, 193], [3007, 70], [3030, 155], [3090, 109], [3102, 104]], "atoms_Å": "Al 0.000 0.000 0.000; C 2.726 -1.173 0.277; C 1.542 -1.016 -0.677; H 3.141 -0.205 0.565; H 2.434 -1.675 1.203; H 3.542 -1.755 -0.160; H 1.177 -2.004 -0.990; H 1.870 -0.548 -1.614; C -1.163 1.589 2.236; C 0.007 0.689 1.842; H -1.109 1.916 3.279; H -2.123 1.083 2.108; H -1.203 2.491 1.620; H 0.057 -0.178 2.516; H 0.959 1.208 2.010; C -1.438 -0.164 -2.606; C -1.563 0.302 -1.155; H -1.220 -1.233 -2.669; H -2.350 0.013 -3.183; H -0.625 0.350 -3.125; H -2.421 -0.189 -0.676; H -1.816 1.369 -1.119"}}, {"species": "H2O", "name": "water", "formula": "H2O", "smiles": "O", "spin": "singlet"}, {"species": "AlEt2(OH)", "name": "diethyl(hydroxo)aluminium", "formula": "C4H11AlO", "spin": "singlet", "starts_relaxed": {"by the learned potential": 32, "by DFT, until clearly higher": 3}, "in_PBE0-D3(BJ)": {"bonds_to_the_centre": [{"ligand": "Et", "count": 2, "distances_Å": {"Al–C": 1.954}, "bond_order": 0.81, "relaxed_force_constant_N_per_m": 227, "ligand's_intrinsic_charge_e": -0.37}, {"ligand": "OH", "count": 1, "distances_Å": {"Al–O": 1.706}, "bond_order": 0.84, "relaxed_force_constant_N_per_m": 381, "ligand's_intrinsic_charge_e": -0.5}], "angles_degrees": {"C–Al–C": [124], "C–Al–O": [116, 120]}, "centre's_charge_e": {"intrinsic": 1.26, "Bader": 2.35}, "dipole_moment_D": 1.23, "highest_filled_level_eV": -7.04, "orbital_gap_eV": 6.54, "zero_point_energy_kJ_per_mol": 374.9, "entropy_at_298_K_J_per_mol_K": 403, "strongest_harmonic_infrared_bands_[cm⁻¹,km/mol]": [[383, 86], [607, 103], [687, 192], [842, 108], [3030, 109]], "atoms_Å": "Al 0.000 0.000 0.000; C -2.210 -1.945 0.165; C -1.436 -0.902 0.972; H -2.710 -1.499 -0.699; H -2.982 -2.440 0.760; H -1.553 -2.728 -0.223; H -0.996 -1.366 1.863; H -2.116 -0.140 1.368; C 1.758 0.270 -2.382; C 0.634 -0.563 -1.768; H 1.461 1.313 -2.514; H 2.650 0.271 -1.750; H 2.063 -0.102 -3.364; H 0.941 -1.615 -1.692; H -0.232 -0.586 -2.442; O 0.712 1.340 0.781; H 1.426 1.847 0.405"}}, {"species": "C2H6", "name": "ethane", "formula": "C2H6", "smiles": "CC", "spin": "singlet"}], "run_times": ["search over shapes, conformers and spins, with the learned potential OrbMol-v2, 4 runs (3 to 22 atoms): 12 to 159 s each on 4 vCPUs (AMD EPYC, Intel Xeon).", "PBE0-D3(BJ) relaxations and vibrations, in the DFT code, 2 runs (17 to 22 atoms): 63 to 84 s each on 8 vCPUs (AMD EPYC).", "single points in four functionals, with PBE0's charges and bond orders, in the DFT code, 3 runs (17 to 25 atoms): 45 to 81 s each on 8 vCPUs (AMD EPYC).", "PBE0-D3(BJ) relaxations and vibrations, in the DFT code, 2 runs (3 to 8 atoms): 7 to 12 s each on 4 vCPUs (AMD EPYC).", "single points in four functionals, with PBE0's charges and bond orders, in the DFT code, 2 runs (3 to 8 atoms): 13 to 19 s each on 4 vCPUs (AMD EPYC).", "CCSD(T) in a triple-zeta basis, and MP2 in a quadruple-zeta one, in the DFT code, 2 runs (17 to 22 atoms): 59 to 281 s each on 16 vCPUs (AMD EPYC).", "CCSD(T) in a triple-zeta basis, and MP2 in a quadruple-zeta one, in the DFT code, 2 runs (3 to 8 atoms): 3 to 8 s each on 4 vCPUs (AMD EPYC).", "search for the saddle point, with the learned potential OrbMol-v2 (25 atoms): 562 s on 4 vCPUs (AMD EPYC).", "PBE0-D3(BJ) saddle search and vibrations, in the DFT code (25 atoms): 68 s on 8 vCPUs (AMD EPYC).", "CCSD(T) in a triple-zeta basis, and MP2 in a quadruple-zeta one, in the DFT code (25 atoms): 222 s on 32 vCPUs (AMD EPYC)."]}